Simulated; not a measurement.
{"material": "amorphous HfSiO₄", "defect": "interstitial Ag", "method": "These results are calculated by density functional theory, in the hybrid HSE06 unless a key names another functional. The film is modelled by 6 periodic cells, with no surface, which were chosen from 8 for a low energy, a wide gap and few dangling bonds. First the learned potential PET-MAD-S 1.6 quenched them from the melt at about 70 K/ps, with springs to keep hot anions from pairing. r²SCAN then aged each by keeping whichever of over 100 local disturbances lowered it, and r²SCAN+rVV10 relaxed it to zero stress. Plain r²SCAN then relaxed its atoms once more. Each site is a random hollow of a cell. The film only relaxes about the defect, and isn't melted or annealed with it, so an impurity that was there during growth may be bonded otherwise. The search can move the defect by a bond or more, and to another place at each charge. Our plane-wave PAW DFT code relaxed each charge at fixed volume and spin, first in r²SCAN (500 eV) from distorted starts and from the neighbouring charges' structures, and then in HSE06 (450 eV) from the best of those, and at some sites also from the bond that two holes make in the cell with nothing added, at Γ. Spin–orbit coupling and zero-point motion are left out. Charged cells have Kumagai and Oba's correction, and vertical levels that of Gake et al., both in our own code, with the film's dielectric constants from perturbation theory in r²SCAN, at Γ in one to three of its cells. A carrier that is trapped away from the defect gets a point charge of its own, even in a neutral cell. Where such a neutral has one pair and no spin, the defect's point charge is shifted by the dipole of the ions' moves. With a distant carrier the correction is rough, and can be off by more than the error stated below.", "known_error": "In our tests, mostly on vacancies, H and main-group guests in oxides and nitrides, a site's thermodynamic level in HSE06 moved by 0.05 eV in VASP at the same structures (root mean square), by 0.2 in a cell four times as large, and by 0.2 with 60% more starts, which moved a mean of six sites by 0.1. Most hardly moved, and a few by 1 eV or more. Those starts moved HSE06's vertical levels by 0.4 eV, and formation energies in both HSE06 and r²SCAN by 0.2, apart from two sites in Si₃N₄. Where we compared them, HSE06's gaps of such cells lay from about 1.5 eV under measured ones (SiO₂ and AlN) to about 1 over (Nb₂O₅), so whether a level near an edge is in a real film's gap isn't settled.", "check_against_measurements": "In HSE06, eleven vertical levels in amorphous oxides were 0.9 eV from measured absorption, photoemission and detrapping energies (root mean square), which misses our bar of 0.6, though an absorption also has the attraction that these leave out. The error in a change was 1.2 eV, against 2.1 for predicting none. HSE06's thermodynamic levels in two silicate glasses failed against redox potentials in melts: under 80% of pairs were in order, and changes were worse than predicting none. A melt compensates each charge and these cells don't, and the errors follow the defect's charge, by about 1 eV for each unit.", "definitions": "A level is the Fermi level at which two relaxed charges are equal in energy, whatever barrier lies between them. A vertical level keeps the atoms of its first charge, and has no attraction between electron and hole. Each method's edges are its own highest filled and lowest empty levels of the same cell with nothing added. They can be tail states, and they and the film's own traps can lie on the miscoordinated atoms that a fast quench leaves. U is the level at which a charge gains an electron less that at which it loses one. It is given only at sites where every carrier is on or beside the defect, and the spin on the Ag changes in both steps with no bond between anions made or broken, so its mean needn't be the difference of the mean levels. A carrier counts as spread if under about half of it lies in a sphere of 15 atoms' volume. So small a cell can't hold a shallow, hydrogen-like state. A state with no unpaired electron is spin-restricted. Each method has its own state of each charge, which is the lowest that it found before any correction, except that one with a spread carrier has to be 0.7 eV lower to count, and one with a carrier trapped elsewhere 0.5 eV. Charges that weren't tried can be lower, as the film itself can trap further carriers. A bond is any contact within 0.45 Å of the covalent radii's sum that no third atom bridges at over 80°. But two cations, or two anions, that have two N or O neighbours in common count as bonded only if they share a filled orbital near the gap. Formation energies have the Fermi level at the method's own valence edge, and exchange atoms with fcc Ag. They leave out what the glass itself gained, where undoing the defect shows a gain. If the Ag held all the change, its formal valence would be the charge. An atom's spin or share is that in its Voronoi cell. Where a state lists contacts between the film's cations, two that have an N or O neighbour in common appear only if they share a filled orbital near the gap. A real bond can be missing from that list.", "charges_tried": ["+3", "+2", "+1", "0", "−1"], "site": "3 of 6", "place_angstrom": [4.27, 1.87, 1.82], "the_host_cells_atoms_by_number_of_bonds_in_r2scan": {"Hf": {"5": 3, "6": 9, "7": 6}, "O": {"2": 35, "3": 35, "4": 2}, "Si": {"4": 18}}, "structure_before_relaxing_made_from_the_r2scan_host": {"lattice_angstrom": [[11.518, -0.113, 0.34], [-0.113, 11.461, 0.199], [0.34, 0.199, 11.289]], "positions_angstrom": {"Hf1": [7.66, 9.2, 2.18], "Hf2": [6.88, 6.23, 3.73], "Hf3": [9.66, 10.24, 7.6], "Hf4": [7.88, 3.55, 4.8], "Hf5": [10.28, 5.76, 9.98], "Hf6": [1.87, 8.16, 2.47], "Hf7": [10.61, 1.58, 5.61], "Hf8": [9.3, 8.92, 10.45], "Hf9": [7.27, 6.75, 11.38], "Hf10": [7.3, 0.22, 5.04], "Hf11": [2.53, 3.62, 5.85], "Hf12": [1.2, 1.51, 1.29], "Hf13": [2.42, 6.29, 8.42], "Hf14": [11.29, 7.45, 7.28], "Hf15": [5.84, 5.38, 6.86], "Hf16": [1.48, 0.86, 7.5], "Hf17": [9.59, 0.59, 2.69], "Hf18": [4.98, 1.98, 6.75], "O19": [6.54, 9.59, 6.0], "O20": [5.34, 0.03, 6.17], "O21": [5.98, 5.49, 8.83], "O22": [7.21, 1.67, 10.68], "O23": [5.86, 9.75, 2.57], "O24": [10.62, 7.07, 11.47], "O25": [10.53, 7.1, 2.91], "O26": [0.44, 6.56, 8.76], "O27": [6.72, 6.99, 5.91], "O28": [11.37, 9.42, 6.47], "O29": [9.76, 3.47, 5.84], "O30": [6.53, 2.09, 5.36], "O31": [7.47, 4.14, 2.76], "O32": [2.27, 10.68, 8.38], "O33": [4.5, 3.94, 6.6], "O34": [4.78, 9.69, 8.24], "O35": [9.92, 5.5, 7.9], "O36": [4.1, 11.14, 3.84], "O37": [10.92, 6.75, 5.5], "O38": [9.6, 9.0, 1.24], "O39": [0.94, 3.48, 1.36], "O40": [8.79, 10.44, 9.35], "O41": [4.07, 6.64, 6.83], "O42": [8.59, 7.06, 9.86], "O43": [3.47, 5.2, 9.66], "O44": [3.64, 10.18, 10.57], "O45": [4.86, 0.98, 9.79], "O46": [3.94, 9.11, 5.83], "O47": [4.98, 6.28, 3.23], "O48": [0.95, 9.36, 3.75], "O49": [2.9, 8.11, 9.14], "O50": [2.88, 7.24, 4.4], "O51": [5.47, 6.03, 11.29], "O52": [6.28, 4.71, 4.91], "O53": [9.72, 2.86, 8.24], "O54": [4.51, 0.02, 1.01], "O55": [0.67, 8.42, 0.95], "O56": [7.76, 8.18, 4.07], "O57": [0.88, 2.35, 5.79], "O58": [3.36, 9.27, 2.07], "O59": [7.47, 6.99, 1.95], "O60": [11.11, 0.34, 1.5], "O61": [1.78, 7.71, 6.72], "O62": [3.01, 4.6, 4.2], "O63": [3.63, 1.87, 4.95], "O64": [3.06, 2.02, 7.4], "O65": [8.87, 5.54, 4.36], "O66": [5.37, 3.51, 10.48], "O67": [1.83, 4.95, 7.04], "O68": [8.08, 4.77, 0.2], "O69": [8.18, 10.69, 3.71], "O70": [2.5, 6.3, 2.16], "O71": [0.56, 1.94, 8.87], "O72": [9.82, 1.42, 10.4], "O73": [8.67, 0.18, 6.36], "O74": [10.49, 8.63, 8.75], "O75": [10.81, 3.91, 10.33], "O76": [2.63, 1.03, 11.13], "O77": [8.84, 8.62, 6.59], "O78": [10.95, 2.26, 3.45], "O79": [10.83, 11.32, 4.65], "O80": [7.52, 8.84, 11.43], "O81": [8.19, 11.25, 1.25], "O82": [11.07, 0.33, 7.19], "O83": [8.67, 1.66, 4.22], "O84": [1.79, 11.28, 5.4], "O85": [9.98, 4.26, 1.9], "O86": [8.54, 2.22, 1.32], "O87": [6.26, 2.34, 8.23], "O88": [11.47, 4.84, 3.86], "O89": [7.74, 4.32, 6.9], "O90": [2.12, 1.01, 2.9], "Si91": [3.19, 7.68, 5.93], "Si92": [7.57, 8.34, 5.68], "Si93": [10.4, 6.05, 4.17], "Si94": [11.27, 3.71, 2.73], "Si95": [9.3, 4.13, 7.3], "Si96": [10.69, 7.78, 1.45], "Si97": [8.47, 3.89, 1.51], "Si98": [5.95, 2.17, 9.79], "Si99": [3.33, 9.64, 9.08], "Si100": [4.42, 10.41, 2.42], "Si101": [5.05, 9.92, 6.68], "Si102": [5.02, 5.05, 10.07], "Si103": [3.41, 5.94, 3.43], "Si104": [0.46, 10.37, 4.87], "Si105": [4.0, 0.22, 10.91], "Si106": [8.57, 1.3, 11.39], "Si107": [2.99, 0.63, 4.18], "Si108": [10.66, 2.5, 9.55], "Ag109": [4.27, 1.87, 1.82]}}, "gap_in_hse06_ev": 6.04, "gap_in_r2scan_ev": 4.88, "levels": [{"charges": "+3/+2", "above_valence_edge_in_hse06_ev": 0.43, "below_conduction_edge_in_hse06_ev": 5.6, "above_valence_edge_in_r2scan_ev": -0.92, "notes_on_hse06": ["Here a carrier lies mainly on the film's atoms beyond the defect's first neighbours at charge +3, in a trap that the film has anyway or that the defect made."]}, {"charges": "+2/+1", "above_valence_edge_in_hse06_ev": 0.57, "below_conduction_edge_in_hse06_ev": 5.47, "above_valence_edge_in_r2scan_ev": 0.13}, {"charges": "+1/0", "above_valence_edge_in_hse06_ev": 4.85, "below_conduction_edge_in_hse06_ev": 1.19, "above_valence_edge_in_r2scan_ev": 3.93}, {"charges": "0/−1", "above_valence_edge_in_hse06_ev": 4.45, "below_conduction_edge_in_hse06_ev": 1.59, "above_valence_edge_in_r2scan_ev": 3.61}, {"charges": "+1/−1", "above_valence_edge_in_hse06_ev": 4.65, "below_conduction_edge_in_hse06_ev": 1.39, "above_valence_edge_in_r2scan_ev": 3.77}], "vertical_levels": [{"from_charge": "+2", "to_charge": "+1", "above_valence_edge_in_hse06_ev": 2.04, "below_conduction_edge_in_hse06_ev": 4.0}, {"from_charge": "+1", "to_charge": "+2", "above_valence_edge_in_hse06_ev": -0.58, "below_conduction_edge_in_hse06_ev": 6.61, "notes_on_hse06": ["Here it lies within the valence band."]}, {"from_charge": "0", "to_charge": "+1", "above_valence_edge_in_hse06_ev": 3.2, "below_conduction_edge_in_hse06_ev": 2.84}, {"from_charge": "0", "to_charge": "−1", "above_valence_edge_in_hse06_ev": 5.87, "below_conduction_edge_in_hse06_ev": 0.17}, {"from_charge": "−1", "to_charge": "0", "above_valence_edge_in_hse06_ev": 3.04, "below_conduction_edge_in_hse06_ev": 3.0}], "u_by_charge_in_hse06_ev": {"+1": 4.28, "0": -0.4}, "states_in_hse06": [{"charge": "+3", "unpaired_electrons": 0, "carriers": "some trapped elsewhere in the film", "lowest_of_the_charges_tried_at_fermi_levels": "below 0.43 eV", "formation_energy_in_r2scan_ev": -1.07, "correction_included_in_hse06_ev": 2.18, "bonds_of_the_added_Ag": "O at 2.22, O at 2.23, O at 2.24 Å", "new_bonds_between_anions": ["O33–O67 at 1.45 Å"], "trapped_pairs": [{"what": "two holes, in a new bond", "mainly_on": [{"atom": "O33", "from_the_added_atom_angstrom": 5.5, "bonds": "O at 1.45, Hf at 2.20, Hf at 2.26, Hf at 2.32 Å"}, {"atom": "O67", "from_the_added_atom_angstrom": 4.7, "bonds": "O at 1.45, Hf at 2.06, Hf at 2.27 Å"}]}], "other_minima": [{"uncorrected_energy_over_this_in_hse06_ev": 0.16, "unpaired_electrons": 2}, {"uncorrected_energy_over_this_in_hse06_ev": 0.95, "unpaired_electrons": 0, "carriers": "on or beside the defect"}], "unpaired_electrons_tried_in_either_method": [0, 2], "starts": {"HSE06": 3, "r²SCAN": 22}, "largest_force_ev_per_angstrom": 0.019, "relaxed_positions_of_atoms_that_moved_over_0.15_angstrom": {"Hf5": [10.46, 5.89, 9.8], "Hf11": [2.47, 3.38, 5.53], "Hf12": [1.1, 1.36, 1.31], "Hf13": [2.68, 6.47, 8.37], "Hf14": [11.39, 7.41, 7.14], "Hf15": [5.99, 5.5, 6.91], "O24": [10.84, 7.13, 11.33], "O25": [10.49, 6.97, 2.8], "O26": [0.7, 6.36, 8.46], "O28": [11.53, 9.42, 6.56], "O31": [7.4, 4.09, 2.91], "O33": [4.25, 4.17, 6.68], "O35": [10.04, 5.53, 7.76], "O36": [4.25, 11.22, 3.81], "O37": [11.03, 6.72, 5.36], "O39": [0.79, 3.36, 1.31], "O40": [9.01, 10.39, 9.37], "O41": [4.24, 6.81, 6.83], "O42": [8.65, 6.9, 9.93], "O43": [3.43, 5.28, 9.79], "O45": [4.77, 1.09, 9.73], "O47": [5.04, 6.13, 3.16], "O50": [3.08, 7.29, 4.31], "O52": [6.22, 4.71, 5.05], "O54": [4.59, 0.16, 0.97], "O58": [3.28, 9.51, 2.04], "O60": [11.04, 0.15, 1.59], "O61": [1.91, 7.57, 6.61], "O64": [3.03, 2.0, 7.23], "O67": [2.94, 4.59, 7.13], "O68": [7.79, 4.62, 0.32], "O72": [9.82, 1.56, 10.51], "O74": [10.46, 8.35, 8.69], "O77": [8.94, 8.69, 6.45], "O85": [9.84, 4.14, 1.9], "O86": [8.34, 2.13, 1.41], "O87": [6.13, 2.54, 8.23], "Si91": [3.32, 7.74, 5.84], "Si94": [11.12, 3.6, 2.69], "Si97": [8.29, 3.8, 1.58], "Ag109": [1.97, 5.02, 0.42]}}, {"charge": "+2", "unpaired_electrons": 1, "carriers": "on or beside the defect", "lowest_of_the_charges_tried_at_fermi_levels": "above 0.43 eV and below 0.57 eV", "formation_energy_in_r2scan_ev": -1.98, "correction_included_in_hse06_ev": 1.25, "bonds_of_the_added_Ag": "O at 2.10, O at 2.18, O at 2.30, O at 2.37 Å", "atoms_with_most_spin": [{"atom": "Ag109", "spin": 0.53}, {"atom": "O49", "spin": 0.18, "from_the_added_atom_angstrom": 2.1, "bonds": "Si at 1.65, Ag at 2.10, Hf at 2.22 Å"}], "other_minima": [{"uncorrected_energy_over_this_in_hse06_ev": 0.17, "unpaired_electrons": 1, "carriers": "some trapped elsewhere in the film"}], "unpaired_electrons_tried_in_either_method": [1], "starts": {"HSE06": 3, "r²SCAN": 17}, "largest_force_ev_per_angstrom": 0.025, "relaxed_positions_of_atoms_that_moved_over_0.15_angstrom": {"Hf6": [1.76, 8.19, 2.67], "Hf11": [2.57, 3.54, 5.72], "Hf13": [2.37, 6.19, 8.24], "O21": [5.82, 5.48, 8.79], "O22": [7.15, 1.78, 10.76], "O24": [10.76, 6.98, 11.45], "O25": [10.73, 7.13, 2.91], "O34": [4.67, 9.56, 8.19], "O43": [3.37, 5.43, 9.86], "O48": [0.85, 9.49, 3.75], "O49": [2.81, 8.07, 9.32], "O55": [0.82, 8.29, 0.9], "O66": [5.22, 3.54, 10.49], "O67": [1.86, 4.78, 7.05], "Ag109": [2.57, 7.02, -0.05]}}, {"charge": "+1", "unpaired_electrons": 0, "carriers": "on or beside the defect", "lowest_of_the_charges_tried_at_fermi_levels": "above 0.57 eV and below 4.65 eV", "formation_energy_in_r2scan_ev": -1.85, "correction_included_in_hse06_ev": 0.44, "bonds_of_the_added_Ag": "O at 2.22, O at 2.22, O at 2.27 Å", "unpaired_electrons_tried_in_either_method": [0, 2], "starts": {"HSE06": 1, "r²SCAN": 17}, "largest_force_ev_per_angstrom": 0.023, "relaxed_positions_of_atoms_that_moved_over_0.15_angstrom": {"Ag109": [2.19, 5.07, 0.36]}}, {"charge": "0", "unpaired_electrons": 1, "carriers": "on or beside the defect", "formation_energy_in_r2scan_ev": 2.08, "bonds_of_the_added_Ag": "O at 2.38, O at 2.51, O at 2.53, Hf at 3.52 Å", "atoms_with_most_spin": [{"atom": "Ag109", "spin": 0.41}, {"atom": "Hf13", "spin": 0.16, "from_the_added_atom_angstrom": 3.0, "bonds": "O at 2.00, O at 2.01, O at 2.01, O at 2.06, O at 2.34, O at 2.47 Å"}], "other_minima": [{"uncorrected_energy_over_this_in_hse06_ev": 0.15, "unpaired_electrons": 1}], "unpaired_electrons_tried_in_either_method": [1], "starts": {"HSE06": 2, "r²SCAN": 23}, "largest_force_ev_per_angstrom": 0.012, "relaxed_positions_of_atoms_that_moved_over_0.15_angstrom": {"O21": [6.14, 5.5, 8.79], "O26": [0.31, 6.64, 8.61], "O35": [9.79, 5.37, 8.0], "O43": [3.63, 5.17, 9.53], "O53": [9.73, 2.71, 8.16], "O74": [10.54, 8.77, 8.75], "Si102": [5.16, 5.06, 10.0], "Ag109": [1.56, 5.37, 0.04]}}, {"charge": "−1", "unpaired_electrons": 0, "carriers": "on or beside the defect", "lowest_of_the_charges_tried_at_fermi_levels": "above 4.65 eV", "formation_energy_in_r2scan_ev": 5.69, "correction_included_in_hse06_ev": -0.09, "bonds_of_the_added_Ag": "Hf at 2.87, Hf at 3.18, Hf at 3.49 Å", "other_minima": [{"uncorrected_energy_over_this_in_hse06_ev": 0.16, "unpaired_electrons": 0}], "unpaired_electrons_tried_in_either_method": [0], "starts": {"HSE06": 2, "r²SCAN": 24}, "largest_force_ev_per_angstrom": 0.027, "relaxed_positions_of_atoms_that_moved_over_0.15_angstrom": {"Hf7": [10.48, 1.5, 5.87], "Hf12": [1.04, 1.49, 1.43], "Hf17": [9.45, 0.72, 2.62], "O22": [7.08, 1.7, 10.76], "O30": [6.77, 2.09, 5.74], "O31": [7.58, 4.24, 2.67], "O36": [3.92, 11.0, 3.88], "O39": [1.0, 3.5, 1.21], "O45": [4.66, 1.12, 9.96], "O51": [5.42, 6.17, 11.24], "O53": [9.86, 2.81, 8.01], "O60": [11.02, 0.19, 1.61], "O66": [5.33, 3.61, 10.62], "O72": [9.66, 1.45, 10.21], "O75": [10.65, 3.93, 10.19], "O76": [2.47, 0.86, 11.33], "O78": [10.86, 2.33, 3.07], "O79": [10.94, 11.44, 4.81], "O82": [11.07, 0.24, 7.39], "O83": [8.88, 1.63, 4.4], "O85": [10.04, 4.44, 1.64], "O86": [8.62, 2.34, 1.16], "O87": [6.12, 2.39, 8.37], "O88": [11.44, 4.85, 3.7], "O90": [2.06, 1.11, 3.03], "Si94": [11.28, 3.79, 2.49], "Si97": [8.52, 4.0, 1.38], "Si98": [5.81, 2.24, 9.92], "Si105": [3.89, 0.2, 11.02], "Ag109": [6.11, 1.71, 2.78]}}]}